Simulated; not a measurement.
{"formula": "C24H16N8O12", "space_group": "P-1", "property": "spin–orbit splittings at the band edges", "method": {"name": "r²SCAN with spin–orbit coupling", "program": "dft", "known_error": "In our tests on 11 semiconductors with no atom heavier than tellurium, r²SCAN's split-off energies were typically 5% under the measured ones (in Carrier and Wei, arXiv:cond-mat/0403409), while its gaps are usually too narrow, and its spin splittings have had only one test against measurement (Sakano et al., arXiv:1205.3005)."}, "notes": ["The bands, and so the gap, were made self-consistent with spin–orbit coupling, with no atom moved.", "The crystal has an inversion, which with time reversal keeps every level twofold, so no band's spins are split.", "Coordinates of k are in the reciprocal axes of the conventional cell."], "caution": "The crystal's structure or ground state is in some doubt; see the notes after the results.", "values": {"r²SCAN_gap_without_the_coupling_eV": 1.82, "r²SCAN_gap_with_the_coupling_eV": 1.82, "valence_top_at": "near k = (0.33, 0.17, −0.67)", "conduction_bottom_at": "zone-boundary point k = (0, 0.5, 0)", "valence_spin_splitting_meV": 0, "valence_spin_splitting_coefficient_α_eV_Å": 0, "conduction_spin_splitting_meV": 0, "conduction_spin_splitting_coefficient_α_eV_Å": 0}, "structure": {"cell": {"a": 4.567, "b": 9.459, "c": 14.615, "alpha": 106.88, "beta": 94.2, "gamma": 94.55}, "sites": [["C", "2i", 0.0066, 0.2375, 0.1726], ["C", "2i", 0.0539, 0.6692, 0.957], ["C", "2i", 0.071, 0.7123, 0.4491], ["C", "2i", 0.0823, 0.7741, 0.2761], ["C", "2i", 0.0871, 0.1515, 0.654], ["C", "2i", 0.0978, 0.18, 0.5665], ["C", "2i", 0.1415, 0.2391, 0.9939], ["C", "2i", 0.1975, 0.1394, 0.128], ["C", "2i", 0.2383, 0.6323, 0.3808], ["C", "2i", 0.2433, 0.6645, 0.2936], ["C", "2i", 0.2656, 0.141, 0.0367], ["C", "2i", 0.4287, 0.584, 0.2184], ["H", "2i", 0.0501, 0.7553, 0.7556], ["H", "2i", 0.0915, 0.8004, 0.2091], ["H", "2i", 0.1659, 0.5943, 0.9878], ["H", "2i", 0.2034, 0.2438, 0.9247], ["H", "2i", 0.2322, 0.1216, 0.5129], ["H", "2i", 0.2965, 0.0664, 0.1633], ["H", "2i", 0.3038, 0.5786, 0.8126], ["H", "2i", 0.3639, 0.5471, 0.3948], ["O", "2i", 0.1013, 0.2549, 0.4027], ["O", "2i", 0.245, 0.6008, 0.5603], ["O", "2i", 0.2645, 0.0188, 0.7519], ["O", "2i", 0.4143, 0.9758, 0.6099], ["O", "2i", 0.4399, 0.5181, 0.7573], ["O", "2i", 0.4485, 0.6175, 0.144], ["N", "2i", 0.0719, 0.6836, 0.5426], ["N", "2i", 0.116, 0.6698, 0.8692], ["N", "2i", 0.2673, 0.04, 0.6734], ["N", "2i", 0.4607, 0.0493, 0.9823]], "relaxed_in": "r²SCAN+rVV10", "starting_structure": "a measured one from the Crystallography Open Database"}, "ground_state": {"method": "r²SCAN+rVV10", "program": "dft", "energy_above_hull_meV_per_atom": 454, "magnetic_order": "none"}, "notes_on_the_results": {"notes": ["Without the coupling, neither edge is a threefold level that lies clear of the other bands, so no split-off energy is given.", "The remaining notes are on the crystal's structure and ground state.", "Its volume ends 8% smaller than in the measured structure from which it began. The calculation leaves out thermal and zero-point expansion.", "In our tests on crystals of molecules, so narrow a gap in r²SCAN+rVV10 was typically 25 to 40% narrower than HSE06's, which may itself be too narrow."]}, "run_times": {"this_property": ["r²SCAN single point, 2 runs (60 atoms): 9 s (20 k-points) and 23 s (96 k-points) on 16 vCPUs (AMD EPYC).", "r²SCAN single point with band energies, 3 runs (60 atoms, 20 k-points): from 13 s (bands at 15 k-points) to 22 s (bands at 101 k-points) on 16 vCPUs (AMD EPYC), summing to 54 s.", "r²SCAN+SOC single point with band energies (60 atoms, 20 k-points, with a search for the band edges over many further k-points): 29 s on 16 vCPUs (AMD EPYC).", "Together these used 31 vCPU-minutes."]}}